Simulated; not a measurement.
{"formula": "ZnSeO4", "space_group": "Cmcm", "property": "effective masses", "method": {"name": "r²SCAN without spin–orbit coupling or phonons, as the bare bands' conductivity masses, averaged over each edge's carriers at 300 K", "program": "The DFT code and BoltzTraP2 26.3.1", "known_error": "In our tests against HSE06 with spin–orbit coupling, r²SCAN's mean masses were 8% off for the electrons of 12 semiconductors and 13% off for the holes of nine, which were mostly too light."}, "notes": ["A carrier's mass is the harmonic mean over directions.", "The distance to the next band is the least at one k-point, among the states within 0.1 eV of the edge.", "Coordinates of k are in the reciprocal axes of the conventional cell.", "The remaining notes are on the crystal's structure and ground state.", "The gap in r²SCAN is typically 20 to 30% too narrow, by our tests."], "values": {"electron_mass_mₑ": 0.4, "electron_masses_by_direction_mₑ": {"along a": 0.32, "along b": 0.42, "along c": 0.48}, "electron_density_of_states_mass_mₑ": 0.39, "effective_density_of_conduction_states_at_300_K_per_cm3": 6.2e+18, "conduction_bottom_at": "Γ", "distance_to_the_next_conduction_band_eV": 1.87, "hole_mass_mₑ": 2.1, "hole_masses_by_direction_mₑ": {"along c": 1.9, "along b": 2.0, "along a": 2.6}, "hole_density_of_states_mass_mₑ": 3.1, "effective_density_of_valence_states_at_300_K_per_cm3": 1.4e+20, "valence_top_at": "zone-boundary point k = (0, 1, 0)", "distance_to_the_next_valence_band_eV": 0.0}, "structure": {"cell": {"a": 5.482, "b": 8.143, "c": 6.526}, "sites": [["Zn", "4a", 0, 0, 0], ["Se", "4c", 0, 0.3509, 0.25], ["O", "8f", 0, 0.2437, 0.0391], ["O", "8g", 0.2456, 0.4723, 0.25]], "relaxed_in": "r²SCAN", "starting_structure": "a calculated one from the Open Quantum Materials Database"}, "ground_state": {"method": "r²SCAN", "program": "dft", "energy_above_hull_meV_per_atom": 0, "magnetic_order": "none"}, "notes_on_the_results": {"notes": ["Two bands meet at the valence top."]}, "run_times": {"this_property": ["r²SCAN single point with band energies, 2 runs (12 atoms, 60 k-points): 10 s (bands at 69 k-points) and 10 s (bands at 79 k-points) on 4 vCPUs (AMD EPYC).", "r²SCAN single point with band energies, 4 runs (12 atoms, 60 k-points): from 6 s (bands at 320 k-points) to 10 s (bands at 292 k-points) on 16 vCPUs (AMD EPYC), summing to 33 s.", "BoltzTraP2, band interpolation and Boltzmann transport (12 atoms, 5 bands, 639 irreducible k-points): 22 s on 4 vCPUs (AMD EPYC).", "Together these used 12 vCPU-minutes."]}}